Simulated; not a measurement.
{"formula": "K6CuF12", "space_group": "R-3", "property": "relaxed structure and formation energy", "method": {"name": "r²SCAN", "program": "dft", "known_error": "On oxides and halides in our tests, it missed measured formation enthalpies by 0.07 eV per atom and volumes by 1% on average. Its competing phases and elements may have used any of our builds. Put on one zero, their energies agreed within 0.13 meV per atom in nine of ten, but about one magnetic run in fifty ended in another state."}, "notes": ["The hull is built from a list of measured and predicted phases of these elements, in the same method. Most of those were relaxed by a learned potential and then loosely by DFT, which in a few left the potential's cell as it was.", "In our tests the cohesive energies of 22 transition metals missed by 0.4 eV per atom on average, and a compound carries its elements' errors in proportion.", "A label such as F1 counts that element's sites, in the structure's order.", "The formation energy is relative to bcc K, fcc Cu and F₂ molecules.", "Our list of phases has no other structure of this formula, so none was compared.", "r²SCAN can choose the wrong magnetic order, or give one to a crystal that really has none."], "caution": "Some of these results are doubtful; see the notes after them.", "values": {"formation_energy_eV_per_atom": -2.276, "energy_above_hull_meV_per_atom": 47, "cohesive_energy_eV_per_atom": 3.3, "band_gap_eV": 0.83, "gap_is_direct": false, "least_direct_gap_eV": 1.4, "density_g_per_cm3": 2.55, "volume_Å3_per_atom": 18.03, "magnetic_order": "ferromagnetic", "kind_of_order_is_decided_in_this_method": false, "net_moment_μB_per_formula_unit": 5.0, "dimensions_of_bonding": 3, "is_polar": false, "nearest_neighbours_Å": {"Cu–F": 1.91, "F–F": 1.97, "K–F": 2.6}, "neighbours": {"K": "7 F at 2.60 to 2.73 Å", "Cu": "6 F at 1.91 Å [CuF₆ octahedron]", "F1": "1 Cu at 1.91 Å and 3 K (1 at 2.60, 1 at 2.62 and 1 at 2.72 Å)", "F2": "1 F at 1.97 Å and 4 K at 2.62 to 2.73 Å"}, "shortest_distances_of_other_pairs_Å": {"K–Cu": 3.68, "K–K": 3.68}, "lowest_mixture_of_other_formulas": [{"formula": "K3CuF6", "space_group": "P2_1/c", "share_of_atoms": 0.526, "formation_energy_eV_per_atom": -2.57, "structure_is_from": "Alexandria"}, {"formula": "KF2", "space_group": "I4/mmm", "share_of_atoms": 0.474, "formation_energy_eV_per_atom": -2.048, "structure_is_from": "our own calculations"}], "energy_above_that_mixture_meV_per_atom": 47}, "structure": {"cell": {"a": 10.778, "c": 10.213}, "sites": [["K", "18f", 0.0574, 0.486, 0.3292], ["Cu", "3a", 0, 0, 0], ["F", "18f", 0.0328, 0.1606, 0.8959], ["F", "18f", 0.0668, 0.4938, 0.0618]], "relaxed_in": "r²SCAN", "before_relaxation": {"source": "a calculated one from the Alexandria database", "space_group": "R-3", "cell": {"a": 10.945, "c": 10.473}, "sites": [["K", "18f", 0.0632, 0.4849, 0.3267], ["Cu", "3a", 0, 0, 0], ["F", "18f", 0.0381, 0.1607, 0.8982], ["F", "18f", 0.0712, 0.4917, 0.0645]]}}, "notes_on_the_results": {"notes": ["DFT reaches this structure both by itself and after a learned potential has taken the relaxation's first steps. No distortion of lower symmetry was looked for, except any that an order of spins or orbitals brings, so the crystal may be unstable against one.", "The magnetic order is undecided, since the lowest states are too close to rank with confidence.", "The band gap runs from the top of the valence bands at the zone-boundary point k = (0.5, 0.5, 0) in the majority spin to the bottom of the conduction bands at the zone-boundary point k = (0, 1, 0.5) in the other. The least direct gap within one spin lies at the zone-boundary point k = (0, 1, 0.5). Here k is in the reciprocal axes of the conventional cell.", "Without a U, the gap in r²SCAN of a compound with moments on an open d shell can be several times too narrow."]}, "run_times": {"relaxation_and_ground_state": ["The learned potential PET-MAD, first guess at the structure, which DFT may not use (19 atoms): 20 s on 4 vCPUs (AMD EPYC).", "r²SCAN single point, 10 runs (spin-polarised): from 5 s (19 atoms, 4×4×4 k-mesh, light settings) to 54 s (76 atoms, 16 k-points, light settings) on 16 vCPUs, summing to 3.9 min.", "r²SCAN single point, 2 runs (19 atoms, 54 k-points, light settings): 17 s and 29 s (spin-polarised) on 4 vCPUs (Intel Xeon).", "r²SCAN relaxation, 2 runs (19 atoms, spin-polarised): 8 s (54 k-points, 5 steps) and 22 s (5×5×5 k-mesh, 9 steps) on 16 vCPUs (AMD EPYC).", "r²SCAN single point, 20 runs (spin-polarised): from 12 s (19 atoms, 3×3×3 k-mesh, light settings) to 2.1 min (38 atoms, 32 k-points, light settings) on 4 vCPUs (Intel Xeon), summing to 17 min.", "r²SCAN single point with band energies, 2 runs (19 atoms, 128 k-points, spin-polarised): 29 s (bands at 33 k-points) and 56 s (bands at 79 k-points) on 16 vCPUs (Intel Xeon).", "Together these used 2.8 vCPU-hours."]}}